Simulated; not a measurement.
{"material": "amorphous Hf₇₁Ta₁₂Al₁₀Zr₇ oxide", "nominal_atomic_percent": {"Al": 3.32, "Hf": 23.59, "O": 66.78, "Ta": 3.99, "Zr": 2.33}, "how_its_cells_were_made": "The learned potential PET-MAD-S 1.6 cooled 6 melts of about 100 atoms (starting temperature 4200 to 4500 K) at 93 to 98 K/ps, with its pressure corrected to DFT's, to 45% of their starting temperature, and then to 300 K in a few ps. VASP, in r²SCAN+rVV10 without spin, then relaxed each glass's atoms and volume at 0 K. Springs kept the hot anions from pairing. So fast a quench leaves more disorder than a real glass has, and the composition may really crystallise or unmix.", "cells": 6, "density": {"method": "The volume that VASP's r²SCAN+rVV10 gave after the learned potential's quench.", "known_error": "It was 4% from the measured density (root mean square) in 45 oxide glasses and dense films.", "g_per_cm3": 8.54}, "thermal_conductivity": {"method": "Calculated by the harmonic theory of Allen and Feldman, in r²SCAN+rVV10 without spin, by our plane-wave PAW DFT code. That relaxed each cell's atoms again at its volume, to 0.003 eV/Å, and found its force constants by perturbation theory, at 500 eV and Γ. They were interpolated to 4×4×4 wavevectors, with the long-ranged forces of the Born charges. A mode's diffusivity sums its couplings to the others by the heat flux, and we gave that sum's delta function a Gaussian's standard deviation of 1.1 to 1.2 meV, which is four spacings of the lower half of the modes. The modes have Bose–Einstein statistics, and the structure is frozen at every temperature. Anharmonicity, the long free paths of sound waves, any electrons' heat and a film's interfaces are left out.", "known_error": "It usually reads low, and it failed its check on films. For about 55 bulk oxide glasses at room temperature, it gave a median 0.8 of the measured value, and 0.65 to 1.1 for eight in ten. About a quarter of those were measured as diffusivities, which we multiplied by our own heat capacities. For 19 oxide and nitride films the median was 0.8 too, but that range was 0.5 to 1.6, and it predicted the changes between one laboratory's films no better than assuming none. In–Zn and In–Ga–Zn oxides read 0.45 to 0.75, and no oxide of Hf or Zr could be checked. Other temperatures are nearly unchecked, and the cold values can be much lower still, as Si₃N₄'s was at 100 K.", "numerical_tests": "In tests on three to fourteen oxide cells each, other k-points, a higher cutoff or HSE06 moved the value at 300 K by under 2%. Twice the atoms moved Al₂O₃'s by 2%, and SiO₂'s by −1 ± 8%. VASP's force constants, with our own sum, agreed within 3% in two cells.", "at_300_k_w_per_m_k": 0.826, "its_standard_error_over_the_cells": 0.02, "by_cell_at_300_k_w_per_m_k": {"1": 0.828, "2": 0.843, "3": 0.838, "4": 0.824, "5": 0.744, "6": 0.881}, "thermal_diffusivity_at_300_k_mm2_per_s": 0.328, "by_temperature_w_per_m_k": {"100 K": 0.395, "150 K": 0.55, "200 K": 0.671, "250 K": 0.761, "300 K": 0.826, "400 K": 0.91, "500 K": 0.957, "600 K": 0.986}}, "minimum_thermal_conductivity": {"method": "Cahill and Pohl's formula, for comparison, with the speeds of sound from Voigt's averages of VASP's r²SCAN+rVV10 elastic constants. For those a learned potential proposed how the ions follow a strain.", "known_error": "For about 75 oxides and nitrides, the value at 300 K was a median 1.0 times the measured one, and 0.7 to 1.6 for eight in ten. Such cells' Young's moduli average about a fifth under the measured ones, so the speeds are probably a tenth low.", "longitudinal_and_transverse_speeds_km_per_s": [4.72, 2.53], "at_300_k_w_per_m_k": 0.92, "at_high_temperature_w_per_m_k": 1.0}, "thermodynamics": {"method": "Our harmonic sums over the same r²SCAN+rVV10 modes of our DFT code, at constant volume.", "known_error": "They weren't checked against measurements. They leave out anharmonicity, expansion, the glass transition and the configurational entropy.", "heat_capacity_j_per_g_k": {"100 K": 0.121, "150 K": 0.182, "200 K": 0.231, "250 K": 0.267, "300 K": 0.295, "400 K": 0.33, "500 K": 0.351, "600 K": 0.363}, "vibrational_entropy_at_300_k_j_per_k_and_mole_of_atoms": 19.6, "zero_point_energy_mev_per_atom": 70.2}, "vibrations": {"method": "Our sums over the same harmonic r²SCAN+rVV10 modes and Allen–Feldman diffusivities of our DFT code, with the cells pooled. A participation ratio is 1 where all atoms share a mode's energy equally.", "known_error": "They weren't checked against measurements. In four cells of various glasses, VASP's wavenumbers agreed within about 5 cm⁻¹ (root mean square). So small a cell describes the lowest band poorly, and overstates a localised mode's participation ratio.", "columns": ["per cent of the modes", "their mean diffusivity in mm²/s", "per cent of the conductivity at 300 K", "their mean participation ratio at Γ", "per cent of the infrared intensity at Γ, by the Born charges of every cell"], "by_wavenumber_per_cm": {"0 to 100": [9.5, 0.521, 20.2, 0.23, 0.8], "100 to 200": [18.2, 0.352, 25.1, 0.29, 4.1], "200 to 300": [15.0, 0.264, 14.4, 0.36, 16.4], "300 to 400": [13.5, 0.297, 13.1, 0.35, 25.0], "400 to 500": [13.4, 0.3, 11.4, 0.33, 21.0], "500 to 600": [11.8, 0.28, 7.9, 0.29, 16.1], "600 to 700": [8.1, 0.298, 4.7, 0.26, 8.1], "700 to 800": [6.5, 0.271, 2.7, 0.24, 5.1], "800 to 900": [3.5, 0.137, 0.6, 0.1, 2.7], "900 to 1000": [0.3, 0.032, 0.0, 0.03, 0.5], "1000 to 1100": [0.1, 0.02, 0.0, 0.01, 0.3]}}, "dielectric_response": {"method": "Perturbation theory in r²SCAN+rVV10 by our DFT code, on a shifted 2×2×2 mesh, with the ions' part from the harmonic modes at Γ. One soft mode can dominate that part in a cell, so these are medians over every cell.", "known_error": "These weren't themselves checked against measurements. In 356 oxide cells both constants were a median 2% above those of a method in VASP, whose static constant erred by about 25% against measured oxides. That one was 1.6 to 1.8 times too high for five of nine films with much La or Zr, and only 0.4 to 0.6 of the four highest measured constants, those of Nb₂O₅, SrTa₂O₆, LaLuO₃ and a bismuth borate.", "electronic_dielectric_constant": 4.29, "static_dielectric_constant": 19.6, "mean_born_charges_e": {"Al": 3.17, "Hf": 5.01, "O": -2.44, "Ta": 5.76, "Zr": 5.11}}, "run_times": ["r²SCAN+rVV10 relaxation, perturbation theory with a field and Allen–Feldman sums in our DFT code, 6 runs (99 to 102 atoms): 715 to 840 s each on 16 vCPUs (AMD EPYC)."]}